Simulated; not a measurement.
{"formula": "La2Rh3InGe4", "space_group": "P-4m2", "property": "orbital make-up of the electronic states", "method": {"name": "r²SCAN, with Löwdin's projections of the states", "program": "our DFT code", "known_error": "In our tests on 61 crystals, our DFT code and VASP agreed within 0.05 eV on a centre and 1 point on a share nine times in ten, but another choice of orbitals often changes a share by 10 to 60% of itself, and typically moves a centre by 0.1 eV, or by 0.3 for an early metal's d and 0.7 for a metal's p."}, "notes": ["Our DFT code projects the states on free atoms' orbitals, made orthogonal by Löwdin's method, and our own script averages over energy, so counts and shares are approximate.", "A shell's centre is the mean energy of the middle 80% of its filled states, over all its element's atoms, and its marks are the means around their 10% and 90% points. Its count includes its share of the bonds, so a formally empty shell has one too.", "Energies are from the Fermi level, and states are counted down to −12 eV, or −17 for La 5d, In 5s, In 5p, Ge 4s and Ge 4p. A shell may have gaps between its marks, so its centre is a mean and needn't be a level. Weight in a distant band can pull a mark far out, and the centre too.", "Densities of states are of both spins, and are converged to about 5%, except beside narrow peaks and in dips. Those at the Fermi level are averaged over about 0.1 eV, so beside a steep edge they take in its tail.", "The rest of the states lies in shells that aren't named, such as most elements' outer s, or in no orbital, as between the atoms. Most metals' empty p shells aren't projected on, so their neighbours' counts and shares take in part of that weight.", "The d shell of La is wide enough to take in part of the neighbours' states, so its weight in the filled states and at the Fermi level can be too high.", "The f shell of La is empty in the free atom, so its count is mixed in from other states, and its weight in the filled states and at the Fermi level depends much on the projection.", "These states are calculated without spin–orbit coupling, which would split In 5p."], "structure": {"cell": {"a": 4.329, "c": 10.502}, "sites": [["La", "2g", 0, 0.5, 0.2639], ["Rh", "1a", 0, 0, 0], ["Rh", "2g", 0, 0.5, 0.6153], ["In", "1b", 0.5, 0.5, 0], ["Ge", "1c", 0.5, 0.5, 0.5], ["Ge", "1d", 0, 0, 0.5], ["Ge", "2g", 0, 0.5, 0.847]], "relaxed_in": "r²SCAN", "starting_structure": "a calculated one from the Alexandria database"}, "values": {"filled_shells": {"La 5d": {"electrons_per_atom": 2.1, "centre_eV": -2.49, "lower_mark_eV": -7.9, "upper_mark_eV": -0.3}, "La 4f": {"electrons_per_atom": 0.2, "centre_eV": -1.71, "lower_mark_eV": -5.0, "upper_mark_eV": -0.2}, "Rh 4d": {"electrons_per_atom": 8.4, "centre_eV": -2.45, "lower_mark_eV": -4.5, "upper_mark_eV": -0.8}, "In 5s": {"electrons_per_atom": 1.0, "centre_eV": -6.7, "lower_mark_eV": -10.0, "upper_mark_eV": -2.7}, "In 5p": {"electrons_per_atom": 2.0, "centre_eV": -4.05, "lower_mark_eV": -9.1, "upper_mark_eV": -0.9}, "Ge 4s": {"electrons_per_atom": 1.3, "centre_eV": -8.93, "lower_mark_eV": -10.4, "upper_mark_eV": -4.5}, "Ge 4p": {"electrons_per_atom": 2.7, "centre_eV": -3.18, "lower_mark_eV": -6.2, "upper_mark_eV": -0.6}}, "states_at_the_fermi_level_per_eV_per_atom": 0.51, "mean_states_per_eV_per_atom_in_ranges_from_the_fermi_level": {"−1.5 to 0 eV": 0.73, "−0.3 to 0 eV": 0.61, "0 to 0.3 eV": 0.43, "0 to 1.5 eV": 0.35}, "shares_at_the_fermi_level_percent": {"Rh 4d": 33, "Ge 4p": 29, "La 5d": 23, "In 5p": 4, "La 4f": 4, "Ge 4s": 2, "the rest": 5}, "states_at_the_fermi_level_per_eV_per_atom_of_its_element": {"La 5d": 0.59, "La 4f": 0.09, "Rh 4d": 0.57, "In 5s": 0.018, "In 5p": 0.21, "Ge 4s": 0.029, "Ge 4p": 0.36}}, "ground_state": {"method": "r²SCAN", "program": "our DFT code", "energy_above_hull_meV_per_atom": 62, "magnetic_order": "none"}, "notes_on_the_results": {"notes": ["Within 1.5 eV of the Fermi level the density of states, per eV and atom and averaged over about 0.1 eV, is highest (0.90) at −0.75 eV. It stays above half of that from −2.53 to +0.13 eV, which reaches beyond those 1.5 eV. Within 1.5 eV of the Fermi level it is lowest (0.29) at +1.05 eV."]}, "run_times": {"this_property": ["Our DFT code, r²SCAN single point with density of states (10 atoms, 256 k-points, 1,575-point k-mesh for the density of states): 37 s on 16 vCPUs (AMD EPYC)."]}}